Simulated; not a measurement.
{"formula": "Rb2CuVS4", "space_group": "Fddd", "property": "pair of antisites", "of": {"defect": "Cu and V on each other's sites", "charge": 0}, "method": {"name": "r²SCAN+rVV10 supercell, relaxed in a fixed cell", "program": "dft", "known_error": "It wasn't checked against measurement; in our tests larger cells changed it by up to 0.52 eV, and may change it by more where the two atoms aren't neighbours or leave their sites."}, "notes": ["Two nearby atoms of unlike elements, from among Cu, Rb and V, were exchanged in a supercell of 64 atoms that repeats every 10.8 Å, and all atoms were relaxed in the fixed cell.", "Only the neutral defect was calculated, though in a crystal with a gap a charged one may cost less.", "The remaining notes are on the crystal's structure and ground state.", "r²SCAN+rVV10 puts Cu's and Ag's filled d levels too high, so such a compound's gap is typically 0.6 to 1.1 eV too narrow, and can close."], "caution": "Some of these results are doubtful; see the notes after them.", "values": {"energy_to_exchange_two_nearby_atoms_eV": 2.35}, "structure": {"origin_choice": 2, "cell": {"a": 5.405, "b": 13.221, "c": 23.186}, "sites": [["Rb", "16g", 0.125, 0.125, 0.4462], ["Cu", "8a", 0.125, 0.125, 0.125], ["V", "8b", 0.125, 0.125, 0.625], ["S", "32h", 0.1073, 0.2801, 0.9286]], "relaxed_in": "r²SCAN+rVV10", "starting_structure": "a measured one from the Crystallography Open Database"}, "ground_state": {"method": "r²SCAN+rVV10", "program": "dft", "energy_above_hull_meV_per_atom": 0, "magnetic_order": "none"}, "notes_on_the_results": {"notes": ["Those differ slightly, which adds to the error of any difference between the runs, and can by itself fail a check.", "The cheapest pair that stays exchanged is Cu–V (2.70 Å), whose exchange takes 2.35 eV.", "The mean distance to the atoms that were nearest to each site goes from 2.28 to 2.18 Å with V on Cu's site (4 S) and from 2.17 to 2.27 Å with Cu on V's site (4 S).", "It has a moment of 2.00 μB. The crystal's gap in r²SCAN+rVV10 is 1.45 eV, and the swap leaves 1.0 electrons in it, about 0.4 eV above the valence band, and 2.0 empty states in it, about 0.7 eV above the valence band (from 0.3 to 0.8 eV in this cell). Further empty levels lie down to about 0.2 eV under the conduction band, and further filled levels lie up to about 0.2 eV above the valence band.", "A learned potential (PET-OMat) gave DFT its first guesses, and found no other low minimum by pushing the atoms around this pair, leaving aside any in which it goes back. Also relaxed: Cu–Rb (5.48 Å) from its first guess, 0.66 eV higher; Cu–Rb (5.48 Å) from a pushed guess, 0.89 eV higher; Cu–Rb (4.95 Å) from a pushed guess, 0.94 eV higher; Cu–Rb (4.95 Å) from its first guess, 1.07 eV higher. Cu–Rb (3.93 Å) doesn't count, since on relaxing one of the two atoms goes back to its own site. But the exchange of Cu–Rb (3.93 Å) then leaves another defect, with an atom of Cu 2.6 Å from the nearest Cu site. That takes only about 1.6 eV, on the relaxation's k-points and with no further check, so the crystal may disorder more easily than its swap suggests. Further pairs were relaxed only with that potential, which puts Rb–V (4.15 Å) higher, though it can misrank them, but can't rule out Rb–V (3.93 Å)."]}, "run_times": {"this_property": ["The learned potential PET-OMat, relaxations of a supercell with an antisite pair, 2 runs (64 atoms): 62 s (4 defect positions) and 1.9 min (2 defect positions) on 16 vCPUs (AMD EPYC).", "r²SCAN+rVV10 relaxation in a fixed cell, 10 runs (64 atoms, 6 k-points): from 24 s (5 steps) to 3.8 min (spin-polarised, 12 steps) on 16 vCPUs (AMD EPYC), summing to 12 min.", "r²SCAN+rVV10 single point, 15 runs (64 atoms): from 36 s to 75 s (both of those: 6 k-points, spin-polarised) on 16 vCPUs (AMD EPYC), summing to 13 min.", "r²SCAN+rVV10 single point, 2 runs (16 atoms): 16 s (48 k-points) and 19 s (24 k-points) on 4 vCPUs (AMD EPYC).", "r²SCAN+rVV10 single point (64 atoms, 6 k-points, spin-polarised): 6.7 min on 16 vCPUs (AMD EPYC).", "Together these used 9.3 vCPU-hours.", "Its runs, timed or not, include those on the perfect crystal."]}}